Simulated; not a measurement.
{"formula": "Tm2NiSn6", "space_group": "Cmmm", "property": "surface energy and work function", "of": {"face": "(0 1 0)", "terminations": ["2 Sn, with Ni at 1.57 Å beneath it as cut", "Tm, with Sn at 0.66 Å beneath it as cut"]}, "method": {"name": "r²SCAN on a slab", "program": "our DFT code", "known_error": "In our r²SCAN tests, work functions were 0.2 eV too low on average and up to 0.7 (37 faces of 16 crystals), and five elements' mean surface energies within 21% of measurement; compounds' are untested."}, "notes": ["The surface stress is rough: in our test on one face of a metal, it went from 0.8 to 1.9 N/m with the mesh and the thickness.", "The cut breaks 21.3 Tm–Sn (3.24 to 3.25 Å) bonds per nm², for the two new faces together.", "The slab's two sides differ, so its energy and stress are their means, and any pair of numbers is in the order of the terminations.", "The slab is bare and stoichiometric. A learned potential (PET-OMat) chose its cut and starting positions, from which r²SCAN relaxed it, with its middle held. A reconstruction may have been missed, and no other thickness was tried.", "The values leave out spin–orbit coupling.", "The remaining notes are on the crystal's structure and ground state.", "Tm is calculated as trivalent, with its 4f electrons held in the core, so their moment and levels are left out. Its PAW file is pslibrary's, regenerated with an added f projector that was set by agreement with VASP.", "The ground state's values with spin–orbit coupling are our DFT code's without it, plus the changes that VASP finds in r²SCAN, since our DFT code can't add it with our PAW files that hold 4f electrons in the core."], "values": {"mean_surface_energy_J_per_m2": 0.88, "work_function_eV": [4.4, 2.88], "mean_tensile_surface_stress_averaged_over_directions_N_per_m": -0.1, "outer_atoms_move_out_from_slab_middle_A": [{"Sn": 0.0}, {"Tm": -0.35}]}, "structure": {"cell": {"a": 4.307, "b": 22.588, "c": 4.363}, "sites": [["Tm", "4i", 0, 0.1765, 0], ["Ni", "2c", 0.5, 0, 0.5], ["Sn", "4i", 0, 0.4309, 0], ["Sn", "4j", 0, 0.0699, 0.5], ["Sn", "4j", 0, 0.2942, 0.5]], "relaxed_in": "r²SCAN", "starting_structure": "a calculated one from the Materials Project", "slab": {"atoms": 9, "thickness_A": 11.3, "surface_cell": {"a": 4.31, "b": 4.36, "gamma": 90.0}}}, "ground_state": {"method": "r²SCAN", "program": "our DFT code", "energy_above_hull_meV_per_atom": 0, "magnetic_order_without_4f_moments": "none"}, "run_times": {"this_property": ["The learned potential PET-OMat, first guess at the structure, which DFT may not use (9 atoms): 15 s on 4 vCPUs (Intel Xeon).", "The learned potential PET-OMat, screening and relaxations of candidate slabs, 4 runs (at most 112 atoms): from 26 s (1 face) to 3.5 min (14 faces) on 16 vCPUs, summing to 5.4 min.", "Our DFT code, r²SCAN relaxation in a fixed cell, 5 runs (cell with vacuum): from 22 s (9 atoms, 81 k-points, 4 steps) to 2.7 min (27 atoms, 36 k-points, 6 steps) on 16 vCPUs (Intel Xeon), summing to 6.8 min.", "Our DFT code, r²SCAN single point (9 atoms, 169 k-points, cell with vacuum): 77 s on 4 vCPUs (Intel Xeon).", "Our DFT code, r²SCAN single point, 7 runs: from 34 s (9 atoms, 1,014 k-points) to 2.3 min (27 atoms, 65 k-points, cell with vacuum) on 16 vCPUs (Intel Xeon), summing to 9.0 min.", "Together these used 5.8 vCPU-hours.", "These runs were for 5 cuts of its faces together."]}}